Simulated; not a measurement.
{"formula": "BiCoRhO6", "space_group": "P312", "property": "Bader charges", "method": {"name": "r²SCAN+U (U = 2.3 eV on Co), with Bader's analysis of the density", "program": "our DFT code", "known_error": "In our tests on over 100 crystals, our DFT code's and VASP's mean charges of an element differed by 0.01 e in the median, and by about 0.3 e at most, in perchlorates, where our DFT code's match a calculation with all the electrons."}, "notes": ["A Bader charge is not an oxidation state: in a salt it's usually smaller, and in an alloy it also counts how the atoms share the space.", "Our own script averages the atoms' charges, and gives any maximum of the density on a bond between two like atoms of a non-metal or metalloid to those atoms.", "Electrons between the atoms, as in an electride, count as an atom's unless the density has a maximum there.", "The values leave out spin–orbit coupling.", "The remaining notes are on the crystal's structure and ground state.", "The magnetic orders were compared without spin–orbit coupling, which is strong on Rh, and can change which is lowest.", "r²SCAN+U can choose the wrong magnetic order, or give one to a crystal that really has none."], "caution": "The crystal's structure or ground state is in some doubt; see the notes after the results.", "values": {"mean_charges_e": {"Bi": 2.31, "Co": 1.57, "Rh": 1.79, "O": -0.94}, "mean_basin_volumes_Å3": {"Bi": 15.2, "Co": 6.9, "Rh": 10.2, "O": 11.5}}, "structure": {"cell": {"a": 5.031, "c": 4.634}, "sites": [["Bi", "1a", 0, 0, 0], ["Co", "1d", "1/3", "2/3", 0.5], ["Rh", "1f", "2/3", "1/3", 0.5], ["O", "6l", 0.0086, 0.372, 0.2732]], "relaxed_in": "r²SCAN+U (U = 2.3 eV on Co)", "starting_structure": "a calculated one from the Alexandria database"}, "ground_state": {"method": "r²SCAN+U", "program": "our DFT code", "energy_above_hull_meV_per_atom": 67, "magnetic_order": "ferromagnetic"}, "notes_on_the_results": {"notes": ["The remaining notes are on the crystal's structure and ground state.", "The crystal comes out as a metal with its U, which suits insulators: a U favours moments, and an order of charges or orbitals that would open a gap can be missed."]}, "run_times": {"this_property": ["Our DFT code, r²SCAN+U single point with Bader charges (9 atoms, 1,100 k-points, spin-polarised): 53 s on 16 vCPUs (AMD EPYC)."]}}